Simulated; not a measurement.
{"formula": "KCuZrSe3", "space_group": "Cmcm", "property": "point defect", "of": {"defect": "Se vacancy", "site": ["Se", "8f", 0, 0.3765, 0.5541]}, "method": {"name": "DD-RSH-CAM supercell at one k-point, with the atoms held where r²SCAN left them after a search in PBEsol, and corrected for its size", "program": "VASP 6.6.1, with our DFT code for the band gap and the permittivities, and pydefect 0.10.1 for the correction", "known_error": "Seven anion vacancies' levels were 0.2 eV from measured ones on average."}, "notes": ["The remaining notes are on the crystal's structure and ground state.", "r²SCAN puts Cu's and Ag's filled d levels too high, so such a compound's gap is typically 0.6 to 1.1 eV too narrow, and can close."], "caution": "Some of these results are doubtful; see the notes after them.", "structure": {"cell": {"a": 3.898, "b": 14.682, "c": 10.206}, "sites": [["K", "4c", 0, 0.2519, 0.25], ["Cu", "4c", 0, 0.5328, 0.25], ["Zr", "4a", 0, 0, 0], ["Se", "4c", 0, 0.9328, 0.25], ["Se", "8f", 0, 0.3765, 0.5541]], "relaxed_in": "r²SCAN", "starting_structure": "a calculated one from the Materials Project"}, "values": {"host_band_gap_eV": 1.26}, "ground_state": {"method": "r²SCAN", "program": "our DFT code", "energy_above_hull_meV_per_atom": 0, "magnetic_order": "none"}, "notes_on_the_results": {"notes": ["Those differ slightly, which adds to the error of any difference between the runs, and can by itself fail a check.", "Charges from +2 to 0 were calculated, in a supercell of 60 atoms whose images lie 10.2 Å apart. There, at one mean-value k-point, away from Γ, VASP relaxed seven defect structures with PBEsol, and then, with r²SCAN, the best at each charge that the defect held. A relaxation stops, often at its first step in the second functional, once it is predicted to gain under 4 meV more in the first or 8 meV in the second, and that gain is counted. One that runs out of steps may have up to 50 meV left. The size correction (after Kumagai and Oba) uses a static permittivity of 8 to 137 by axis, from our DFT code's perturbation theory with r²SCAN. That functional gives this crystal a direct gap of only 0.51 eV, so the permittivity is a rough one, from a coarse k-mesh that avoids the points of high symmetry. Of two sites it is on the one that is lowest at a charge of +2, by 0.40 eV in PBEsol. Its other charges were started only there, and on another site its levels may differ.", "VASP then ran DD-RSH-CAM on three of the defect's structures and on the perfect cell, with the atoms held. Those are the states that were stable in r²SCAN or might become so, and the hybrid hasn't tested any other charge. The valence-band top is the perfect cell's highest level, moved by r²SCAN's step from its k-point to the true top, and the gap of 1.3 eV is DD-RSH-CAM's by our DFT code. DD-RSH-CAM's share of exact exchange falls from 100% at short range to 11% at long range, which is the inverse of the crystal's electronic permittivity, and is half way between at 0.4 Å. Where a band edge is made of d levels whose shell isn't full, DD-RSH-CAM's gap can be far too wide: by 1 to 3 eV in the monoxides from MnO to NiO (Liu et al., 2020, J. Phys.: Condens. Matter 32, 015502). In our tests it is 0.7 eV too wide in TiO₂, whose shell is empty, and in LiCoO₂, whose cobalt has no moment, it is 6.5 eV where HSE06 gives 4.2. In our tests DD-RSH-CAM gives Cu₂O its measured gap, but makes those of CuCl, CuBr and CuI 0.5 to 0.8 eV too wide.", "As the Fermi level rises through the gap, the defect's charge seems to go from +2 to +1, then 0. (+2/+1) isn't settled: at a charge of +1, the study in r²SCAN, with self-interaction taken out, traps its electron, and the hybrid binds it less than that study does, and by under 0.6 eV if at all, on a structure from that study. (+1/0) isn't settled: at a charge of +1, the study in r²SCAN, with self-interaction taken out, traps its electron, and the hybrid binds it less than that study does, and by under 0.6 eV if at all, on a structure from that study. It isn't known whether the defect can turn negative.", "Counting from the valence-band top, the study from r²SCAN's energies, in HSE06's gap of 1.0 eV, has (+2/+1) at 0.70 eV; (+1/0) not settled. That puts (+2/+1) 0.32 eV below HSE06's conduction-band bottom. That study's energy at a charge of +1 isn't plain r²SCAN's, whose self-interaction tends to spread a carrier. The trapped electron's energy is taken from its orbital, as calculated in the same structure without that carrier. Not all of that study's levels are settled.", "At a charge of +2, its nearest Cu (at first 2.40 Å away) moves about 0.7 Å outwards, and its 2 nearest Zr (at first 2.72 Å away) move about 0.45 Å outwards.", "With self-interaction taken out, the study in r²SCAN traps an electron 0.32 eV from the conduction-band bottom, at a charge of +1. Methods can differ by half an eV or more on such a carrier, even on one structure.", "These further numbers aren't settled. A state at a charge of +1 isn't counted, since a carrier is bound less than in r²SCAN with its self-interaction taken out. If it is counted, then by DD-RSH-CAM's own states, at +2, +1 and 0, (+2/+1) lies 0.15 eV below the conduction-band bottom, and (+1/0) lies 0.13 eV inside the conduction band. The energy of so spread an electron depends on the cell. At its one k-point, the perfect crystal's lowest empty level lies 0.19 eV above the conduction-band bottom, and the electron gains up to 0.18 eV by exchange with itself."]}, "run_times": {"this_property": ["Our DFT code, r²SCAN DFPT permittivity and Born charges with their ground state (12 atoms, 144 k-points, further k-points of its own for the field's response): 4.6 min on 4 vCPUs (AMD EPYC 9R45).", "Our DFT code, RPA@r²SCAN dielectric matrix at one q-point with its ground state (12 atoms, 3 k-points, 1,218 empty bands, 150 eV screening cutoff): 19 s on 16 vCPUs (AMD EPYC).", "Our DFT code, DD-RSH-CAM single point (12 atoms, 81 k-points): 96 s on 16 vCPUs (AMD EPYC 9R45).", "Our DFT code, DD-RSH-CAM's screened stand-in single point with band energies (12 atoms, 81 k-points, bands at 3 k-points): 2.8 min on 16 vCPUs (AMD EPYC).", "Our DFT code, r²SCAN single point (12 atoms, 48 k-points): 15 s on 4 vCPUs (Intel Xeon Platinum 8488C).", "Our DFT code, HSE06 single point with band energies (12 atoms, 81 k-points, bands at 3 k-points): 5.0 min on 16 vCPUs (Intel Xeon).", "Our DFT code, r²SCAN single point with band energies (12 atoms, 81 k-points, bands at 4 k-points): 9 s on 4 vCPUs (AMD EPYC).", "Our DFT code, r²SCAN DFPT permittivity and Born charges with their ground state (12 atoms, 48 k-points): 2.6 min on 16 vCPUs (AMD EPYC).", "Our DFT code, r²SCAN DFPT Γ-point phonons with their ground state (12 atoms, 48 k-points): 41 min on 16 vCPUs (Intel Xeon).", "pydefect, finite-size charge corrections, 11 runs: 2 to 11 s each on 4 vCPUs (AMD EPYC), summing to 35 s.", "Its runs, timed or not, include those on the perfect crystal, and the semilocal search for the defect's structures."]}}